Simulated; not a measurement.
{"material": "In₀.₀₆₂₅Al₀.₃₁₂₅Ga₀.₆₂₅N/GaN on GaN(10−10)", "family": "junctions of wurtzite nitrides and oxides", "design": {"substrate": "GaN", "face": "10-10", "first": "In0.0625Al0.3125Ga0.625N", "second": "GaN"}, "junction": "In₀.₀₆₂₅Al₀.₃₁₂₅Ga₀.₆₂₅N/GaN on GaN(10−10)", "substrate": "GaN", "face": "10-10", "method": "VASP 6.6.1, with our DFT code for larger cells. Each layer is strained to the substrate's lattice and relaxed in r²SCAN+rVV10. Its band edges are HSE06's, plus the shift that spin–orbit coupling gives the valence edge in r²SCAN. A superlattice of the two, relaxed in r²SCAN, lines them up. An alloy's conduction edge is the centre of its lowest unfolded valley. For the first layer, our DFT code then relaxed the small cell and several random ones of 256 atoms in r²SCAN+rVV10, under the same strain, and calculated their levels in HSE06. The random cells' mean edges take the place of the small cell's. They are lined up with that cell by the mean potential at their atoms. The two programs' energies are matched at the small cell's highest filled and lowest empty levels, and our DFT code's unfolded weights are scaled to match VASP's in the small cell. The superlattice, the spin–orbit shift and the structures that are shown are the small cell's.", "check_against_measurements": {"summary": "Against ten measured wurtzite junctions, all with GaN or ZnO as one side, changes in the barrier for holes were worse than predicting none. That comes from ScAlN on GaN, which missed a second-hand value (Jin et al., 2020, as quoted by Lonergan et al., 2026) by 0.79 eV. Our DFT code gives the same barrier within 0.01, and the cause is unchecked. Scandium was left out of these rules after that was seen. The other nine missed by 0.07 on average, where their measured barriers average only 0.11 and none is over 0.25, so they miss the bar too. Of four barriers for electrons, two came out at about half the measured value, and one at over twice it. Larger barriers are unchecked, and the gaps weren't scored.", "properties": {"barrier for electrons": {"bar": "missed, with only four measured junctions against the six needed, which were 0.18 eV off on barriers that average 0.33", "least_change_taken_as_resolved": "0.35 eV"}, "barrier for holes": {"bar": "missed, with an error in a change of 0.25 eV, or 0.09 without one junction with scandium, where predicting no change has 0.17 and the bar is half of that", "least_change_taken_as_resolved": "0.35 eV"}}, "failed": {"barrier for holes, counting one junction with scandium, which was then left out of the family": "an error in a change of 0.25 eV, against a bar of 0.09 and 0.17 for predicting no change"}}, "limits": "The atoms are at rest and the interfaces abrupt. Each layer is taken as coherent and uniform, whether or not it could be grown so. This method's gaps are mostly too small, by up to about 0.3 eV in cubic III–V compounds, 0.5 in cubic II–VI ones and 0.9 in ZnO, so it can close a narrow gap that is really open. The random cells' standard errors are only from the scatter between them, and their edges aren't known to have converged with their size. The check against measurements was made without the larger cells, so it doesn't test that step.", "definition": "A barrier is the step in energy that a carrier meets in passing from the first layer into the second, as the mean of the superlattice's two interfaces. For electrons it is the second layer's conduction edge less the first's, and for holes the first layer's valence edge less the second's.", "barriers_eV": {"HSE06": {"electrons": -0.13, "holes": -0.176}, "HSE06 with spin–orbit coupling": {"electrons": -0.13, "holes": -0.178}}, "alignment_as_calculated": "of type I, with both carriers in the second layer, though its smaller barrier is near enough to zero for the method's error to change the type", "first_layer": {"material": "In0.0625Al0.3125Ga0.625N", "cell": "one special quasirandom structure of 32 atoms, and 6 random cells of 256 for its edges", "unstrained_a_by_Vegards_law_A": 3.179, "mean_strain_in_plane_percent": 0.37, "strain_along_growth_axis_percent": -0.2, "mean_tensile_stress_in_plane_GPa": 1.1, "mean_bond_lengths_A": {"Al–N": 1.906, "Ga–N": 1.951, "In–N": 2.091}, "band_gap_eV": {"HSE06": 3.531, "HSE06 with spin–orbit coupling": 3.53}, "standard_errors_of_the_random_cells_mean_eV": {"valence_edge": 0.007, "conduction_edge": 0.004, "gap": 0.01}, "small_cells_HSE06_valleys_above_its_own_conduction_edge_eV": {"Γ": [0.0], "U": [1.9, 1.88, 1.91], "K": [2.61], "M": [2.83, 2.78, 2.84]}, "small_cells_r2SCAN_splitting_of_top_two_valence_bands_by_strain_and_its_low_symmetry_eV": 0.045, "small_cells_own_highest_level_above_the_valence_edge_eV": 0.115, "structure_before_relaxing": {"cell_A": [[10.362, 0.0, 0.0], [0.0, 6.364, 0.0], [0.0, -3.182, 5.494]], "symbols": ["Al", "N", "Ga", "N", "Ga", "N", "Ga", "N", "Ga", "N", "In", "N", "Ga", "N", "Ga", "N", "Al", "N", "Ga", "N", "Al", "N", "Ga", "N", "Ga", "N", "Al", "N", "Al", "N", "Ga", "N"], "positions_A": [[1.295, 0.0, 1.831], [3.238, 0.0, 1.831], [3.886, 1.591, 0.916], [0.648, 1.591, 0.916], [1.295, -1.591, 4.578], [3.238, -1.591, 4.578], [3.886, 0.0, 3.663], [0.648, 0.0, 3.663], [1.295, 3.182, 1.831], [3.238, 3.182, 1.831], [3.886, 4.773, 0.916], [0.648, 4.773, 0.916], [1.295, 1.591, 4.578], [3.238, 1.591, 4.578], [3.886, 3.182, 3.663], [0.648, 3.182, 3.663], [6.476, 0.0, 1.831], [8.419, 0.0, 1.831], [9.067, 1.591, 0.916], [5.829, 1.591, 0.916], [6.476, -1.591, 4.578], [8.419, -1.591, 4.578], [9.067, 0.0, 3.663], [5.829, 0.0, 3.663], [6.476, 3.182, 1.831], [8.419, 3.182, 1.831], [9.067, 4.773, 0.916], [5.829, 4.773, 0.916], [6.476, 1.591, 4.578], [8.419, 1.591, 4.578], [9.067, 3.182, 3.663], [5.829, 3.182, 3.663]]}, "structure_after_relaxing": {"cell_A": [[10.362, 0.0, 0.0], [0.0, 6.364, 0.0], [0.0, -3.182, 5.495]], "symbols": ["Al", "N", "Ga", "N", "Ga", "N", "Ga", "N", "Ga", "N", "In", "N", "Ga", "N", "Ga", "N", "Al", "N", "Ga", "N", "Al", "N", "Ga", "N", "Ga", "N", "Al", "N", "Al", "N", "Ga", "N"], "positions_A": [[1.241, 0.009, 1.838], [3.123, 0.091, 1.888], [3.882, 1.579, 0.932], [0.646, 1.555, 0.924], [1.294, -1.587, 4.579], [3.264, -1.589, 4.576], [3.893, 0.011, 3.65], [0.636, -0.01, 3.631], [1.243, 3.174, 1.835], [3.188, 3.089, 1.884], [3.915, 4.783, 0.923], [0.607, 4.812, 0.936], [1.245, 1.589, 4.569], [3.183, 1.587, 4.473], [3.894, 3.169, 3.662], [0.626, 3.194, 3.674], [6.523, 0.009, 1.837], [8.414, -0.024, 1.814], [9.057, 1.585, 0.905], [5.868, 1.55, 0.905], [6.456, -1.59, 4.579], [8.354, -1.587, 4.579], [9.046, -0.006, 3.665], [5.892, 0.006, 3.658], [6.524, 3.167, 1.835], [8.474, 3.211, 1.81], [9.047, 4.785, 0.913], [6.033, 4.809, 0.897], [6.522, 1.588, 4.567], [8.418, 1.59, 4.608], [9.046, 3.191, 3.674], [5.877, 3.173, 3.702]]}}, "second_layer": {"material": "GaN", "cell": "four atoms", "unstrained_a_by_Vegards_law_A": 3.182, "mean_strain_in_plane_percent": 0.0, "strain_along_growth_axis_percent": -0.0, "mean_tensile_stress_in_plane_GPa": 0.0, "mean_bond_lengths_A": {"Ga–N": 1.947}, "band_gap_eV": {"HSE06": 3.224, "HSE06 with spin–orbit coupling": 3.222}, "HSE06_valleys_above_conduction_edge_eV": {"Γ": [-0.0], "U": [2.18, 2.18, 2.18], "K": [3.11], "M": [3.15, 3.15, 3.15]}, "r2SCAN_splitting_of_top_two_valence_bands_eV": 0.004, "structure_before_relaxing": {"cell_A": [[5.181, 0.0, 0.0], [0.0, 3.182, 0.0], [0.0, -1.591, 2.756]], "symbols": ["Ga", "N", "Ga", "N"], "positions_A": [[1.295, 0.0, 1.837], [3.238, 0.0, 1.837], [3.886, 1.591, 0.919], [0.648, 1.591, 0.919]]}, "structure_after_relaxing": {"cell_A": [[5.181, 0.0, 0.0], [0.0, 3.182, 0.0], [0.0, -1.591, 2.756]], "symbols": ["Ga", "N", "Ga", "N"], "positions_A": [[1.291, 0.0, 1.837], [3.243, 0.0, 1.837], [3.881, 1.591, 0.919], [0.652, 1.591, 0.919]]}}, "superlattice_before_relaxing": {"cell_A": [[10.362, 0.0, 0.0], [0.0, 6.364, 0.0], [0.0, 0.0, 22.013]], "symbols": ["Al", "N", "Ga", "N", "Ga", "N", "Ga", "N", "Ga", "N", "In", "N", "Ga", "N", "Ga", "N", "Al", "N", "Ga", "N", "Al", "N", "Ga", "N", "Ga", "N", "Al", "N", "Al", "N", "Ga", "N", "Al", "N", "Ga", "N", "Ga", "N", "Ga", "N", "Ga", "N", "In", "N", "Ga", "N", "Ga", "N", "Al", "N", "Ga", "N", "Al", "N", "Ga", "N", "Ga", "N", "Al", "N", "Al", "N", "Ga", "N", "Ga", "N", "Ga", "N", "Ga", "N", "Ga", "N", "Ga", "N", "Ga", "N", "Ga", "N", "Ga", "N", "Ga", "N", "Ga", "N", "Ga", "N", "Ga", "N", "Ga", "N", "Ga", "N", "Ga", "N", "Ga", "N", "Ga", "N", "Ga", "N", "Ga", "N", "Ga", "N", "Ga", "N", "Ga", "N", "Ga", "N", "Ga", "N", "Ga", "N", "Ga", "N", "Ga", "N", "Ga", "N", "Ga", "N", "Ga", "N", "Ga", "N", "Ga", "N"], "positions_A": [[1.241, 0.009, 1.838], [3.123, 0.091, 1.888], [3.882, 1.579, 0.932], [0.646, 1.555, 0.924], [1.294, 4.777, 4.579], [3.264, 4.775, 4.576], [3.893, 0.011, 3.65], [0.636, 6.354, 3.631], [1.243, 3.174, 1.835], [3.188, 3.089, 1.884], [3.915, 4.783, 0.923], [0.607, 4.812, 0.936], [1.245, 1.589, 4.569], [3.183, 1.587, 4.473], [3.894, 3.169, 3.662], [0.626, 3.194, 3.674], [6.523, 0.009, 1.837], [8.414, 6.34, 1.814], [9.057, 1.585, 0.905], [5.868, 1.55, 0.905], [6.456, 4.774, 4.579], [8.354, 4.777, 4.579], [9.046, 6.358, 3.665], [5.892, 0.006, 3.658], [6.524, 3.167, 1.835], [8.474, 3.211, 1.81], [9.047, 4.785, 0.913], [6.033, 4.809, 0.897], [6.522, 1.588, 4.567], [8.418, 1.59, 4.608], [9.046, 3.191, 3.674], [5.877, 3.173, 3.702], [1.241, 3.191, 7.333], [3.123, 3.273, 7.383], [3.882, 4.761, 6.427], [0.646, 4.737, 6.419], [1.294, 1.595, 10.074], [3.264, 1.593, 10.071], [3.893, 3.193, 9.145], [0.636, 3.172, 9.127], [1.243, 6.356, 7.33], [3.188, 6.271, 7.379], [3.915, 1.601, 6.419], [0.607, 1.63, 6.431], [1.245, 4.771, 10.064], [3.183, 4.769, 9.968], [3.894, 6.351, 9.157], [0.626, 0.012, 9.169], [6.523, 3.191, 7.332], [8.414, 3.158, 7.31], [9.057, 4.767, 6.4], [5.868, 4.732, 6.401], [6.456, 1.592, 10.074], [8.354, 1.595, 10.074], [9.046, 3.176, 9.16], [5.892, 3.188, 9.153], [6.524, 6.349, 7.331], [8.474, 0.029, 7.305], [9.047, 1.603, 6.408], [6.033, 1.627, 6.392], [6.522, 4.77, 10.062], [8.418, 4.772, 10.103], [9.046, 0.009, 9.169], [5.877, 6.355, 9.197], [1.291, 0.0, 12.828], [3.243, -0.0, 12.827], [3.881, 1.591, 11.909], [0.652, 1.591, 11.909], [1.291, 4.773, 15.583], [3.243, 4.773, 15.583], [3.881, 6.364, 14.665], [0.652, 0.0, 14.665], [1.291, 3.182, 18.339], [3.243, 3.182, 18.339], [3.881, 4.773, 17.42], [0.652, 4.773, 17.42], [1.291, 1.591, 21.094], [3.243, 1.591, 21.094], [3.881, 3.182, 20.176], [0.652, 3.182, 20.176], [1.291, 3.182, 12.828], [3.243, 3.182, 12.827], [3.881, 4.773, 11.909], [0.652, 4.773, 11.909], [1.291, 1.591, 15.583], [3.243, 1.591, 15.583], [3.881, 3.182, 14.665], [0.652, 3.182, 14.665], [1.291, 0.0, 18.339], [3.243, -0.0, 18.339], [3.881, 1.591, 17.42], [0.652, 1.591, 17.42], [1.291, 4.773, 21.094], [3.243, 4.773, 21.094], [3.881, 6.364, 20.176], [0.652, -0.0, 20.176], [6.472, 0.0, 12.828], [8.424, -0.0, 12.827], [9.062, 1.591, 11.909], [5.833, 1.591, 11.909], [6.472, 4.773, 15.583], [8.424, 4.773, 15.583], [9.062, 6.364, 14.665], [5.833, 0.0, 14.665], [6.472, 3.182, 18.339], [8.424, 3.182, 18.339], [9.062, 4.773, 17.42], [5.833, 4.773, 17.42], [6.472, 1.591, 21.094], [8.424, 1.591, 21.094], [9.062, 3.182, 20.176], [5.833, 3.182, 20.176], [6.472, 3.182, 12.828], [8.424, 3.182, 12.827], [9.062, 4.773, 11.909], [5.833, 4.773, 11.909], [6.472, 1.591, 15.583], [8.424, 1.591, 15.583], [9.062, 3.182, 14.665], [5.833, 3.182, 14.665], [6.472, 0.0, 18.339], [8.424, -0.0, 18.339], [9.062, 1.591, 17.42], [5.833, 1.591, 17.42], [6.472, 4.773, 21.094], [8.424, 4.773, 21.094], [9.062, 6.364, 20.176], [5.833, -0.0, 20.176]]}, "superlattice_after_relaxing": {"cell_A": [[10.362, 0.0, 0.0], [0.0, 6.364, 0.0], [0.0, 0.0, 22.013]], "symbols": ["Al", "N", "Ga", "N", "Ga", "N", "Ga", "N", "Ga", "N", "In", "N", "Ga", "N", "Ga", "N", "Al", "N", "Ga", "N", "Al", "N", "Ga", "N", "Ga", "N", "Al", "N", "Al", "N", "Ga", "N", "Al", "N", "Ga", "N", "Ga", "N", "Ga", "N", "Ga", "N", "In", "N", "Ga", "N", "Ga", "N", "Al", "N", "Ga", "N", "Al", "N", "Ga", "N", "Ga", "N", "Al", "N", "Al", "N", "Ga", "N", "Ga", "N", "Ga", "N", "Ga", "N", "Ga", "N", "Ga", "N", "Ga", "N", "Ga", "N", "Ga", "N", "Ga", "N", "Ga", "N", "Ga", "N", "Ga", "N", "Ga", "N", "Ga", "N", "Ga", "N", "Ga", "N", "Ga", "N", "Ga", "N", "Ga", "N", "Ga", "N", "Ga", "N", "Ga", "N", "Ga", "N", "Ga", "N", "Ga", "N", "Ga", "N", "Ga", "N", "Ga", "N", "Ga", "N", "Ga", "N", "Ga", "N", "Ga", "N"], "positions_A": [[1.248, 0.009, 1.85], [3.127, 0.085, 1.891], [3.876, 1.58, 0.936], [0.652, 1.552, 0.936], [1.295, 4.777, 4.587], [3.264, 4.776, 4.592], [3.896, 0.009, 3.659], [0.638, 6.355, 3.641], [1.249, 3.175, 1.842], [3.192, 3.099, 1.884], [3.895, 4.786, 0.88], [0.621, 4.816, 0.942], [1.251, 1.589, 4.578], [3.19, 1.589, 4.492], [3.896, 3.174, 3.669], [0.628, 3.194, 3.681], [6.522, 0.008, 1.875], [8.414, 6.338, 1.823], [9.066, 1.584, 0.922], [5.855, 1.548, 0.975], [6.457, 4.775, 4.595], [8.355, 4.776, 4.584], [9.047, 6.359, 3.674], [5.893, 0.006, 3.685], [6.522, 3.171, 1.867], [8.475, 3.212, 1.817], [9.063, 4.786, 0.93], [6.008, 4.813, 0.963], [6.518, 1.589, 4.585], [8.417, 1.59, 4.616], [9.046, 3.189, 3.681], [5.878, 3.175, 3.728], [1.241, 3.196, 7.34], [3.122, 3.288, 7.422], [3.883, 4.764, 6.446], [0.645, 4.739, 6.424], [1.289, 1.599, 10.064], [3.248, 1.595, 10.075], [3.894, 3.204, 9.189], [0.636, 3.184, 9.127], [1.242, 6.354, 7.342], [3.187, 6.26, 7.423], [3.904, 1.601, 6.454], [0.613, 1.631, 6.442], [1.288, 4.765, 10.072], [3.243, 4.768, 10.123], [3.895, 6.342, 9.208], [0.628, -0.002, 9.183], [6.521, 3.191, 7.33], [8.412, 3.156, 7.305], [9.056, 4.767, 6.404], [5.868, 4.735, 6.41], [6.46, 1.598, 10.05], [8.36, 1.594, 10.069], [9.041, 3.18, 9.155], [5.884, 3.184, 9.136], [6.522, 6.352, 7.335], [8.475, 0.031, 7.304], [9.051, 1.603, 6.411], [6.023, 1.628, 6.402], [6.463, 4.765, 10.054], [8.362, 4.77, 10.063], [9.041, 0.002, 9.169], [5.872, 6.362, 9.193], [1.288, -0.001, 12.815], [3.245, 0.003, 12.824], [3.889, 1.592, 11.909], [0.647, 1.594, 11.899], [1.291, 4.772, 15.577], [3.244, 4.772, 15.569], [3.883, 6.363, 14.655], [0.653, -0.001, 14.655], [1.291, 3.178, 18.335], [3.244, 3.168, 18.3], [3.881, 4.771, 17.403], [0.653, 4.771, 17.417], [1.294, 1.586, 21.106], [3.257, 1.588, 21.092], [3.879, 3.168, 20.129], [0.647, 3.168, 20.176], [1.289, 3.182, 12.822], [3.245, 3.178, 12.828], [3.895, 4.771, 11.931], [0.642, 4.769, 11.904], [1.289, 1.59, 15.574], [3.242, 1.59, 15.56], [3.883, 3.181, 14.656], [0.652, 3.182, 14.658], [1.291, 0.003, 18.329], [3.243, 0.012, 18.295], [3.886, 1.591, 17.384], [0.649, 1.592, 17.41], [1.244, 4.778, 21.082], [3.178, 4.773, 20.922], [3.879, 6.375, 20.123], [0.645, 0.015, 20.162], [6.472, 0.001, 12.791], [8.424, -0.0, 12.818], [9.053, 1.592, 11.894], [5.847, 1.594, 11.842], [6.474, 4.772, 15.567], [8.425, 4.772, 15.579], [9.062, 6.363, 14.655], [5.837, -0.001, 14.637], [6.472, 3.181, 18.341], [8.423, 3.183, 18.344], [9.062, 4.772, 17.418], [5.835, 4.771, 17.412], [6.465, 1.584, 21.12], [8.415, 1.59, 21.1], [9.062, 3.178, 20.183], [5.84, 3.186, 20.195], [6.473, 3.18, 12.797], [8.423, 3.181, 12.821], [9.051, 4.771, 11.893], [5.851, 4.769, 11.846], [6.476, 1.59, 15.565], [8.426, 1.59, 15.578], [9.062, 3.182, 14.657], [5.836, 3.181, 14.64], [6.472, -0.001, 18.335], [8.422, -0.002, 18.34], [9.06, 1.591, 17.418], [5.839, 1.591, 17.409], [6.527, 4.777, 21.102], [8.478, 4.774, 21.138], [9.062, 6.369, 20.177], [5.838, -0.007, 20.182]]}, "run_times": ["r²SCAN+rVV10 relaxation of the 32-atom cell in our DFT code (32 atoms): 20 s on 16 vCPUs (AMD EPYC).", "HSE06 levels of the 32-atom cell in our DFT code (32 atoms): 20 s on 16 vCPUs (AMD EPYC).", "r²SCAN+rVV10 relaxation of a random cell of 256 atoms in our DFT code, 6 runs (256 atoms): 173 to 318 s each on 32 vCPUs (AMD EPYC, Intel Xeon).", "HSE06 levels of a random cell of 256 atoms in our DFT code, 6 runs (256 atoms): 12 to 17 s each on one H200."]}